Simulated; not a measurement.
{"formula": "Ba3Cu2Al2F16", "space_group": "P2_1", "property": "dielectric response", "method": {"name": "r²SCAN finite displacements for the vibrations and the Born charges, by forces and Berry phases, and HSE06 perturbation theory for the electronic permittivity, at 0 K, in its magnetic order", "program": "dft", "known_error": "In our tests of this method on magnetic insulators in which HSE06 gave a value, most of them with a U, the electronic permittivity was typically 5% from the measured one (12 crystals, whose mean errors reached 10%), and the static one typically 7% (15, many measured at room temperature, whose mean errors reached 21%)."}, "notes": ["Perturbation theory here doesn't take r²SCAN with spin, so the electronic permittivity is HSE06's, on the same structure.", "The indices and the reflectance, at normal incidence, hold well below the gap and above the vibrations, and the polarisability is by Clausius and Mossotti's relation. A single permittivity is a mean over directions, and the single index and the reflectance follow from the mean electronic permittivity. The principal indices are listed lowest first, and the birefringence is their spread.", "Tensors have x along a and y in the plane of a and b, and a Born tensor is that of the atom at its site's listed position, with a row for each direction of the field. An element's sites are numbered in the structure's order.", "The listed frequencies are harmonic, at Γ and transverse, with each degenerate set given once. Stability away from Γ wasn't calculated.", "The static permittivity is for a cell that keeps its shape, so it leaves out any part from a piezoelectric strain.", "The remaining notes are on the crystal's structure and ground state.", "r²SCAN can choose the wrong magnetic order, or give one to a crystal that really has none."], "caution": "Some of these results are doubtful; see the notes after them.", "values": {"static_permittivity": 9.03, "electronic_permittivity": 2.26, "ionic_permittivity": 6.77, "refractive_index": 1.5, "principal_refractive_indices": [1.494, 1.504, 1.509], "birefringence": 0.015, "reflectance_below_the_gap": 0.04, "electronic_polarisability_Å3_per_formula_unit": 21.8, "static_permittivity_tensor": [[10.2, 0, -0.19], [0, 8.59, 0], [-0.19, 0, 8.28]], "electronic_permittivity_tensor": [[2.24, 0, 0.02], [0, 2.26, 0], [0.02, 0, 2.27]], "born_charges_e": [{"site": "Ba1", "mean": 2.68, "tensor": [[2.56, -0.04, 0.03], [-0.02, 2.61, 0.01], [0.02, -0.01, 2.88]]}, {"site": "Ba2", "mean": 2.68, "tensor": [[2.68, 0.09, -0.03], [0.09, 2.54, 0.06], [-0.01, 0.09, 2.82]]}, {"site": "Ba3", "mean": 2.69, "tensor": [[2.72, -0.01, -0.02], [-0.01, 2.66, -0.02], [0, 0, 2.7]]}, {"site": "Cu1", "mean": 2.03, "tensor": [[2.11, -0.02, 0.07], [-0.03, 2.14, -0.3], [0.09, -0.22, 1.84]]}, {"site": "Cu2", "mean": 2.0, "tensor": [[1.75, 0.05, 0.1], [0.02, 2.25, 0.05], [0.08, -0.12, 1.99]]}, {"site": "Al1", "mean": 2.88, "tensor": [[3.04, -0.07, 0.08], [-0.02, 2.92, -0.05], [-0.02, 0.12, 2.66]]}, {"site": "Al2", "mean": 2.91, "tensor": [[2.83, -0.02, 0.06], [-0.02, 2.89, 0.03], [0.06, 0.01, 3.01]]}, {"site": "F1", "mean": -1.07, "tensor": [[-1.21, -0.32, 0.22], [-0.25, -1.14, 0.02], [0.24, 0.08, -0.85]]}, {"site": "F2", "mean": -1.12, "tensor": [[-1.22, -0.05, -0.28], [-0.09, -0.95, 0.22], [-0.27, 0.28, -1.2]]}, {"site": "F3", "mean": -1.1, "tensor": [[-1.07, -0.13, 0.17], [-0.14, -0.96, 0.01], [0.15, -0.05, -1.27]]}, {"site": "F4", "mean": -1.15, "tensor": [[-1.11, 0.07, -0.03], [0.03, -1.15, -0.02], [-0.05, -0.06, -1.2]]}, {"site": "F5", "mean": -1.11, "tensor": [[-1.28, 0.14, -0.02], [0.17, -1.09, -0.14], [0, -0.11, -0.97]]}, {"site": "F6", "mean": -1.13, "tensor": [[-1.25, 0.02, -0.12], [-0.02, -1.03, -0.01], [-0.14, 0, -1.11]]}, {"site": "F7", "mean": -1.13, "tensor": [[-1.06, -0.09, 0], [-0.07, -1.13, -0.02], [-0.01, -0.03, -1.2]]}, {"site": "F8", "mean": -1.13, "tensor": [[-1.0, 0.21, -0.02], [0.23, -1.24, 0.13], [-0.02, 0.07, -1.14]]}, {"site": "F9", "mean": -1.19, "tensor": [[-1.43, 0, -0.03], [-0.04, -1.07, 0], [-0.01, -0.05, -1.06]]}, {"site": "F10", "mean": -1.12, "tensor": [[-0.92, 0.08, 0.06], [0.07, -1.16, -0.06], [0.06, -0.04, -1.29]]}, {"site": "F11", "mean": -1.12, "tensor": [[-0.92, -0.08, -0.07], [0.02, -1.13, -0.01], [-0.1, 0, -1.3]]}, {"site": "F12", "mean": -1.06, "tensor": [[-0.98, 0.22, -0.19], [0.2, -1.21, 0.02], [-0.21, 0.02, -1.0]]}, {"site": "F13", "mean": -1.12, "tensor": [[-0.97, 0.01, 0.1], [0.01, -1.18, -0.01], [0.14, -0.01, -1.19]]}, {"site": "F14", "mean": -1.07, "tensor": [[-1.04, -0.14, 0.14], [-0.22, -1.33, -0.16], [0.11, -0.19, -0.84]]}, {"site": "F15", "mean": -1.12, "tensor": [[-1.17, -0.36, -0.13], [-0.39, -1.22, -0.11], [-0.13, -0.1, -0.98]]}, {"site": "F16", "mean": -1.13, "tensor": [[-1.07, -0.36, -0.07], [-0.31, -1.01, -0.22], [0.02, -0.27, -1.31]]}], "infrared_active_frequencies_cm-1": [18, 42, 42, 53, 54, 64, 71, 73, 75, 77, 78, 80, 81, 85, 86, 90, 92, 93, 95, 97, 100, 105, 105, 105, 106, 110, 113, 116, 116, 124, 127, 131, 132, 132, 135, 135, 143, 144, 152, 152, 157, 169, 169, 172, 175, 179, 180, 183, 185, 187, 189, 193, 194, 196, 205, 208, 209, 210, 219, 220, 221, 224, 232, 233, 234, 244, 247, 252, 256, 258, 268, 269, 280, 285, 286, 291, 294, 295, 297, 300, 319, 322, 328, 332, 333, 336, 336, 343, 348, 355, 357, 360, 362, 363, 366, 373, 383, 387, 387, 392, 394, 396, 397, 400, 401, 404, 412, 423, 425, 440, 459, 461, 467, 470, 471, 483, 487, 506, 526, 538, 549, 550, 574, 580, 580, 582, 590, 606, 606, 611, 616, 632, 646, 659, 705], "permittivity_that_each_adds": [0.24, 0.13, 0.0, 0.0, 0.05, 0.02, 0.11, 0.12, 0.02, 0.01, 0.04, 0.07, 0.03, 0.01, 0.31, 0.04, 0.37, 0.03, 0.33, 0.36, 0.08, 0.22, 0.18, 0.08, 0.08, 0.01, 0.03, 0.33, 0.45, 0.02, 0.27, 0.24, 0.01, 0.15, 0.06, 0.21, 0.01, 0.06, 0.04, 0.07, 0.09, 0.05, 0.0, 0.13, 0.06, 0.04, 0.02, 0.09, 0.0, 0.05, 0.0, 0.0, 0.05, 0.01, 0.01, 0.0, 0.06, 0.0, 0.0, 0.0, 0.0, 0.0, 0.0, 0.01, 0.02, 0.01, 0.01, 0.0, 0.0, 0.0, 0.04, 0.06, 0.01, 0.0, 0.02, 0.05, 0.0, 0.01, 0.03, 0.07, 0.01, 0.0, 0.01, 0.07, 0.0, 0.01, 0.01, 0.02, 0.04, 0.0, 0.02, 0.0, 0.0, 0.01, 0.0, 0.04, 0.02, 0.01, 0.01, 0.01, 0.02, 0.01, 0.03, 0.01, 0.01, 0.01, 0.02, 0.02, 0.0, 0.0, 0.03, 0.0, 0.02, 0.02, 0.01, 0.0, 0.0, 0.0, 0.04, 0.01, 0.0, 0.01, 0.04, 0.05, 0.02, 0.04, 0.0, 0.02, 0.07, 0.05, 0.03, 0.0, 0.0, 0.0, 0.02], "other_optical_frequencies_cm-1": [], "highest_polar_longitudinal_frequency_cm-1": 725}, "structure": {"cell": {"a": 7.342, "b": 5.305, "c": 15.983, "beta": 96.51}, "sites": [["Ba", "2a", 0.165, 0, 0.1146], ["Ba", "2a", 0.2532, 0.0716, 0.53], ["Ba", "2a", 0.3111, 0.019, 0.8163], ["Cu", "2a", 0.2157, 0.5481, 0.3047], ["Cu", "2a", 0.4375, 0.0726, 0.3291], ["Al", "2a", 0.0804, 0.5816, 0.6593], ["Al", "2a", 0.33, 0.5256, 0.9755], ["F", "2a", 0.0337, 0.3868, 0.3663], ["F", "2a", 0.0518, 0.6318, 0.2099], ["F", "2a", 0.0571, 0.6328, 0.7675], ["F", "2a", 0.1022, 0.56, 0.5464], ["F", "2a", 0.1379, 0.9282, 0.3623], ["F", "2a", 0.1435, 0.7358, 0.9471], ["F", "2a", 0.1851, 0.2585, 0.956], ["F", "2a", 0.2089, 0.2995, 0.678], ["F", "2a", 0.2925, 0.7644, 0.6707], ["F", "2a", 0.3015, 0.5362, 0.0841], ["F", "2a", 0.367, 0.2534, 0.2307], ["F", "2a", 0.3893, 0.3945, 0.3894], ["F", "2a", 0.4001, 0.5148, 0.8727], ["F", "2a", 0.4057, 0.7614, 0.2632], ["F", "2a", 0.4699, 0.8206, 0.9925], ["F", "2a", 0.4997, 0.4195, 0.5674]], "relaxed_in": "r²SCAN", "starting_structure": "a measured one from the Crystallography Open Database"}, "ground_state": {"method": "r²SCAN", "program": "dft", "energy_above_hull_meV_per_atom": 0, "magnetic_order": "ferrimagnetic"}, "notes_on_the_results": {"notes": ["Of the 6.77 that the ions add to the mean permittivity, 0.45 comes from the vibration at 116 cm⁻¹ (kinetic energy 57% F and 31% Ba). The lowest vibration that adds 0.1 or more is at 18 cm⁻¹ (83% F and 11% Ba), and adds 0.24. The polar vibrations' mean frequency, weighted by what each adds and taken over inverse squares, is 74 cm⁻¹.", "The lowest optical vibration's kinetic energy is 83% F and 11% Ba, and the highest one's 61% Al and 39% F.", "The lowest frequency is too near zero to tell whether the crystal would distort, since for such a vibration a real one under 20 cm⁻¹ can't be told from an imaginary one.", "For comparison, the crystal was relaxed again and calculated wholly in PBEsol, with a U of 7 eV on Cu. Its volume there is 0.8% smaller. Its gap on the k-mesh is then 3.36 eV. That gives a mean electronic permittivity of 2.48 and no firm static one, with the lowest vibration at 13i cm⁻¹. That relaxation, and any run in PBEsol with phonons or Berry phases, count in this record's times, but not in its values.", "The remaining notes are on the crystal's structure and ground state.", "Its opposed Cu moments are equal, as in an antiferromagnet, and it counts as ferrimagnetic only because no symmetry relates their sites.", "Without a U, the gap in r²SCAN of a compound with moments on an open d shell can be several times too narrow."]}, "run_times": {"this_property": ["r²SCAN finite-difference Γ-point phonons with their ground state (46 atoms, 32 k-points, spin-polarised): 60 min on 16 vCPUs (AMD EPYC).", "r²SCAN single point with Berry-phase polarisation, 139 runs (46 atoms, 48 k-points, spin-polarised): 54 s to 2.4 min each on 16 vCPUs, summing to 3.0 h.", "HSE06 single point (46 atoms, 8 k-points, spin-polarised): 1.9 min on 16 vCPUs (AMD EPYC).", "HSE06 DFPT permittivity and Born charges with their ground state (46 atoms, 8 k-points, further k-points of its own for the field's response, spin-polarised): 13 min on 32 vCPUs (AMD EPYC).", "PBEsol+U single point, 3 runs (46 atoms, spin-polarised): from 26 s (18 k-points) to 77 s (60 k-points) on 16 vCPUs (AMD EPYC), summing to 2.1 min.", "PBEsol+U search for the lowest filling of the orbitals (46 atoms, 6 k-points, spin-polarised, light settings): 3.0 min on 4 vCPUs (AMD EPYC).", "PBEsol+U relaxation (46 atoms, 18 k-points, spin-polarised, 6 steps): 45 s on 16 vCPUs (AMD EPYC).", "PBEsol+U single point with band energies, 2 runs (46 atoms, 60 k-points, spin-polarised): 1.8 min (bands at 26 k-points) and 2.4 min (bands at 60 k-points) on 16 vCPUs (AMD EPYC).", "PBEsol+U DFPT Γ-point phonons, permittivity and Born charges with their ground state (46 atoms, 18 k-points, further k-points of its own for the field's response, spin-polarised): 10 min on 16 vCPUs (AMD EPYC).", "Together these used 76 vCPU-hours."]}}